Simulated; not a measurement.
{"formula": "La2InSn9", "space_group": "P4/mmm", "property": "Bader charges", "method": {"name": "r²SCAN, with Bader's analysis of the density", "program": "our DFT code", "known_error": "In our tests on over 100 crystals, our DFT code's and VASP's mean charges of an element differed by 0.01 e in the median, and by about 0.3 e at most, in perchlorates, where our DFT code's match a calculation with all the electrons."}, "notes": ["Sites are numbered by element in the order of the structure's list, and are given only where an element's atoms differ by 0.05 e or more.", "A Bader charge is not an oxidation state: in a salt it's usually smaller, and in an alloy it also counts how the atoms share the space.", "Our own script averages the atoms' charges, and gives any maximum of the density on a bond between two like atoms of a non-metal or metalloid to those atoms.", "Electrons between the atoms, as in an electride, count as an atom's unless the density has a maximum there.", "The values leave out spin–orbit coupling.", "The remaining notes are on the crystal's structure and ground state.", "r²SCAN puts grey tin, the reference for Sn, about 0.1 eV per atom too far below white tin, the metal (against the real difference in Mehl et al., arXiv:2010.07168). So a metal's formation energy can be about 0.1 eV too high for each Sn atom, as our fit to measured intermetallics also finds, with a wide scatter. That changes its energy above the hull only where elemental Sn is a competing phase."], "values": {"mean_charges_e": {"La": 1.33, "In": 0.23, "Sn": -0.32}, "charges_of_unlike_sites_e": {"Sn1": 0.01, "Sn2": -0.48, "Sn3": -0.48, "Sn4": -0.24}, "mean_basin_volumes_Å3": {"La": 23.2, "In": 24.1, "Sn": 28.9}}, "structure": {"cell": {"a": 4.763, "c": 14.566}, "sites": [["La", "2g", 0, 0, 0.3387], ["In", "1a", 0, 0, 0], ["Sn", "1c", 0.5, 0.5, 0], ["Sn", "2e", 0, 0.5, 0.5], ["Sn", "2h", 0.5, 0.5, 0.3302], ["Sn", "4i", 0, 0.5, 0.1622]], "relaxed_in": "r²SCAN", "starting_structure": "a calculated one from the Alexandria database"}, "ground_state": {"method": "r²SCAN", "program": "our DFT code", "energy_above_hull_meV_per_atom": 92, "magnetic_order": "none"}, "run_times": {"this_property": ["Our DFT code, r²SCAN single point with Bader charges (12 atoms, 288 k-points): 41 s on 4 vCPUs (Intel Xeon)."]}}